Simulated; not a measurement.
{"material": "amorphous B₅₇H₂₂Si₂₁ at 2.141 g/cm³", "family": "covalent amorphous films", "design": {"base": "B", "second": "Si", "second_percent": 21, "third": "H", "third_percent": 22, "fourth": null, "fourth_percent": 0, "packing": 97}, "nominal_atomic_percent": {"B": 57.0, "H": 22.0, "Si": 21.0}, "method": "Learned potentials (NEPs) cooled 6 melts of about 118 atoms (starting temperature 2100 to 2400 K) at 4.6 to 20 K/ps, at the design's density. Of several coolings of each, the amorphous one of lowest energy was annealed by the learned potential PET-MAD. The amorphous ones were 6 from NEP89. r²SCAN+rVV10 then relaxed each glass's atoms at 0 K. Springs hindered gas molecules from forming while it was hot, and where there is Si they also hinder any O from bonding to C or H. The density is an input. So fast a quench leaves far more dangling bonds than a real film has, and the composition may really crystallise or unmix. VASP then calculated the cells in r²SCAN+rVV10 at one k-point, without spin. A cell counts as relaxed if no force is over 0.15 eV/Å. A learned potential proposes how the ions follow a strain or a field, and directions in which it slides are pinned. That can leave one cell's modulus a fifth too high. The moduli are Voigt's averages, an upper bound. Neighbours are counted within 0.4 Å of the sum of their covalent radii but not across four-membered rings, and their means are over the atoms other than hydrogen. The mean bond length averages each kind of bond's median, and leaves out bonds to hydrogen. The formation energy is from the elements' crystals and molecules, whose runs had their own cutoff and k-meshes, with no correction. The electrons' responses are plain r²SCAN's. The spectrum is of independent electrons on a finer mesh, with the empty bands raised by HSE06's shift. The index is at 633 nm, from ε∞ in a finite field, with that spectrum's dispersion. A defect's absorption can pull a cell's index below √ε∞.", "check_against_measurements": {"summary": "Against measurements on deposited films, at their measured densities, this method's mean error, and its root-mean-square error in a change, were: Young's modulus 15% high and 31% (9 cases, and 4 with no value); index 31% high and 76% (10 cases, and 7 with no value); dielectric constant κ 4% low and 23% (13 cases, and 1 with no value). Over amorphous materials of all sorts, they were 1% high and 2% for 50 bond lengths, and 1% high and 13% for 53 coordination numbers. The index did no better than predicting no change. No formation energy or thermal conductivity was compared.", "properties": {"Young's modulus": {"bar": "missed, with an error in a change of 31%, against a bar of 22% and 143% for predicting no change", "least_change_taken_as_resolved": "37%"}, "dielectric constant κ": {"bar": "missed, with an error in a change of 23%, against a bar of 15% and 40% for predicting no change", "least_change_taken_as_resolved": "27%"}, "mean bond length": {"bar": "missed, with an error in a change of 2.7% among films, against a bar of 2% and 22% for predicting no change", "least_change_taken_as_resolved": "4%"}, "mean coordination number": {"bar": "missed, with an error in a change of 13% (15% among films), against a bar of 10% and 69% for predicting no change", "least_change_taken_as_resolved": "17%"}}, "failed": {"refractive index": "an error in a change of 76%, against a bar of 3.5% and 18% for predicting no change"}}, "density_g_per_cm3": {"mean": 2.141, "standard_error": 0.0, "cells": 6}, "youngs_modulus_gpa": {"mean": 154.205, "standard_error": 4.902, "cells": 6}, "refractive_index": {"mean": 3.466, "standard_error": 0.065, "cells": 4}, "static_dielectric_constant": {"mean": 15.158, "standard_error": 1.334, "cells": 3}, "mean_coordination": {"mean": 5.488, "standard_error": 0.024, "cells": 6}, "mean_bond_length_angstrom": {"mean": 1.892, "standard_error": 0.002, "cells": 6}, "formation_energy_ev_per_atom": {"mean": 0.148, "standard_error": 0.008, "cells": 6}, "pressure_gpa": {"mean": 2.364, "standard_error": 0.492, "cells": 6}, "reuss_lower_bound_on_youngs_modulus_gpa": 146.805, "neighbours": {"B": {"B": {"number": 5.03, "median_distance_angstrom": 1.788}, "H": {"number": 0.376, "median_distance_angstrom": 1.196}, "Si": {"number": 0.649, "median_distance_angstrom": 2.03}}, "H": {"B": {"number": 0.974, "median_distance_angstrom": 1.196}, "Si": {"number": 0.147, "median_distance_angstrom": 1.689}}, "Si": {"B": {"number": 1.758, "median_distance_angstrom": 2.03}, "H": {"number": 0.154, "median_distance_angstrom": 1.689}, "Si": {"number": 2.04, "median_distance_angstrom": 2.349}}}, "notes_on_the_results": {"remarks": ["Cell 2 gave no ions' response. The learned potential, which proposes the ions' moves, kept sliding into other minima.", "HSE06's highest filled and lowest empty levels at Γ, which may be a defect's, lie 0.92, 1.08, 0.81, 1.36 eV apart in the cells. It puts the six levels on each side of the gap 0.49 eV further apart, on average, than r²SCAN does.", "The cells' own indices are 3.508, 3.434, 3.303, 3.619.", "These cells' mean spectrum absorbs at the index's wavelength (α is about 100,000 cm⁻¹), so that figure is the real part."]}, "run_times": ["melt and quenches on learned NEPs in LAMMPS, and an anneal on PET-MAD-S 1.6, 6 runs (116 to 119 atoms): 8,406 to 9,159 s each on 4 vCPUs (AMD EPYC).", "r²SCAN+rVV10 relaxation in VASP, 6 runs (116 to 119 atoms): 354 to 825 s each on 16 vCPUs (AMD EPYC, Intel Xeon).", "r²SCAN response to a field in VASP, 4 runs (116 to 119 atoms): 344 to 1,179 s each on 16 vCPUs (AMD EPYC, Intel Xeon).", "r²SCAN+rVV10 force constants in VASP, 3 runs (116 to 119 atoms): 550 to 844 s each on 16 vCPUs (AMD EPYC).", "r²SCAN+rVV10 elastic constants in VASP, 6 runs (116 to 119 atoms): 411 to 4,276 s each on 16 vCPUs (AMD EPYC, Intel Xeon).", "HSE06 levels in VASP, 4 runs (116 to 119 atoms): 54 to 63 s each on 16 vCPUs (AMD EPYC).", "r²SCAN optical spectrum in VASP, 4 runs (116 to 119 atoms): 170 to 304 s each on 16 vCPUs (AMD EPYC, Intel Xeon).", "r²SCAN+rVV10 force constants in VASP, with no result: 459 s on 16 vCPUs (AMD EPYC)."]}